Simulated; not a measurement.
{"formula": "KCoUSe3", "space_group": "Cmcm", "property": "lattice thermal conductivity", "of": {"temperature_K": 300}, "method": {"name": "the phonons' Boltzmann equation with three-phonon, four-phonon and isotope scattering but none by spins, and wave-like tunnelling between branches, on forces from r²SCAN+rVV10", "program": "The DFT code, phono3py 4.13 and FourPhonon 1.3, with our own scripts for the force constants", "known_error": "In our test of r²SCAN near 300 K on 44 crystals that are bonded in three dimensions, it lay typically 13% above single crystals' measured values and 50% above polycrystals', and one in ten was off by a factor of 2. None of those was a metal or a magnet, or held hydrogen."}, "notes": ["The crystal is taken as perfectly ordered, and any mixing of its elements on one kind of site, as in a solid solution, would usually lower the conductivity, and greatly if their masses differ widely.", "The conductivity is a mean over directions, for the perfect lattice as it is at 0 K, whether or not that survives to this temperature.", "The strongest bonds set the cubic forces' share, which says little of a loosely held atom.", "The carriers' medians are weighted by the heat that each mode carries, and that of the free path needn't be the product of the other two. These medians follow whichever modes still carry the heat, so more scattering can raise them.", "The carriers' speed along a direction is only its part that way, and the figures that name no direction are of the mean.", "Branches are counted from the lowest at each wavevector.", "The phonons' mesh has 750 wavevectors, and a listed mode's share of the heat is that of all its equivalent wavevectors together. The modes nearest Γ also stand for the longer waves that the mesh misses, so their shares, and those of the lowest frequencies, depend on the mesh.", "Tunnelling between branches is in the conductivity, and is left out of the shares of the heat and of the medians.", "An element's sites are numbered in the order in which the structure lists them.", "The heat capacity and the diffusivity too are the vibrations' alone.", "Wavevectors q are in the reciprocal axes of the conventional cell. After ≡ comes the shortest equivalent one.", "The vibrations are calculated without spin–orbit coupling, which can shift them with such heavy atoms.", "The remaining notes are on the crystal's structure and ground state.", "A partly filled 5f shell has several states in r²SCAN, and a calculation can end in one that is up to 0.1 eV per atom above the lowest, with another gap and another ranking of the magnetic orders.", "The ground state's moments on uranium are the spins alone, without the orbital moments that spin–orbit coupling brings. The real moments on uranium, and their order, may be quite different, or they may vanish.", "r²SCAN puts the filled 5f levels of uranium too high and the empty ones too low, so the real gap may be much wider than r²SCAN's.", "r²SCAN+rVV10 can choose the wrong magnetic order, or give one to a crystal that really has none."], "caution": "Some of these results are doubtful; see the notes after them.", "structure": {"cell": {"a": 4.042, "b": 14.438, "c": 10.686}, "sites": [["K", "4c", 0, 0.2605, 0.25], ["Co", "4c", 0, 0.5411, 0.25], ["U", "4a", 0, 0, 0], ["Se", "4c", 0, 0.9373, 0.25], ["Se", "8f", 0, 0.3674, 0.563]], "relaxed_in": "r²SCAN+rVV10", "starting_structure": "a calculated one from the Alexandria database"}, "values": {"conductivity_W_per_m_K": 2.2, "conductivity_by_axis_W_per_m_K": {"a": 3.2, "b": 0.69, "c": 2.6}, "isotopically_pure_conductivity_W_per_m_K": 2.2, "conductivity_in_100_nm_grains_W_per_m_K": 1.6, "conductivity_by_axis_within_one_100_nm_grain_W_per_m_K": {"a": 2.4, "b": 0.49, "c": 2.0}, "frequency_below_which_heat_is_carried_in_100_nm_grains_cm-1": {"50%": 49, "90%": 125}, "percent_of_heat_by_the_lowest_three_branches_in_100_nm_grains": 51, "lattice_thermal_diffusivity_mm2_per_s": 1.4, "isochoric_heat_capacity_MJ_per_m3_K": 1.53, "heat_carriers": {"median_free_path_nm": 19, "median_speed_km_per_s": 1.6, "median_lifetime_ps": 11, "percent_of_heat_capacity_that_carries_half_the_heat": 2.1}, "heat_carriers_along_the_best_direction": {"median_speed_km_per_s": 1.3, "median_lifetime_ps": 11, "percent_of_heat_capacity_that_carries_half_the_heat": 1.6}, "heat_carriers_along_the_worst_direction": {"median_speed_km_per_s": 1.1, "median_lifetime_ps": 23, "percent_of_heat_capacity_that_carries_half_the_heat": 0.21}, "frequency_below_which_heat_is_carried_cm-1": {"50%": 40, "90%": 110}, "percent_of_heat_by_frequency_cm-1": {"0 to 20": 17, "20 to 40": 32, "40 to 60": 25, "60 to 80": 9, "80 to 100": 4, "100 to 120": 4, "120 to 140": 2, "140 to 160": 2, "over 160": 4}, "percent_of_heat_by_branch": {"1": 16, "2": 22, "3": 22, "4": 7, "5": 11, "6": 3, "7 to 36": 19}, "modes_that_carry_the_most_heat": [{"branch": 3, "at": "q = (1/15, 0, 0)", "equivalent_wavevectors": 2, "frequency_cm-1": 19, "speed_km_per_s": 3.4, "lifetime_ps": 84, "percent_of_heat": 3.2}, {"branch": 3, "at": "q = (0, 0, 1/5)", "equivalent_wavevectors": 2, "frequency_cm-1": 25, "speed_km_per_s": 3.6, "lifetime_ps": 42, "percent_of_heat": 2.1}, {"branch": 2, "at": "q = (1/15, 0, 1/5)", "equivalent_wavevectors": 4, "frequency_cm-1": 20, "speed_km_per_s": 2.5, "lifetime_ps": 57, "percent_of_heat": 2.1}, {"branch": 3, "at": "q = (0, 1/5, 1/5)", "equivalent_wavevectors": 4, "frequency_cm-1": 26, "speed_km_per_s": 3.4, "lifetime_ps": 27, "percent_of_heat": 1.9}, {"branch": 3, "at": "q = (1/15, 1/5, 1/5)", "equivalent_wavevectors": 8, "frequency_cm-1": 30, "speed_km_per_s": 3.0, "lifetime_ps": 18, "percent_of_heat": 1.6}, {"branch": 3, "at": "q = (1/15, 0, 1/5)", "equivalent_wavevectors": 4, "frequency_cm-1": 29, "speed_km_per_s": 3.3, "lifetime_ps": 25, "percent_of_heat": 1.6}, {"branch": 2, "at": "q = (1/15, 0, 0)", "equivalent_wavevectors": 2, "frequency_cm-1": 11, "speed_km_per_s": 2.0, "lifetime_ps": 120, "percent_of_heat": 1.6}, {"branch": 2, "at": "q = (1/15, 1/5, 1/5)", "equivalent_wavevectors": 8, "frequency_cm-1": 22, "speed_km_per_s": 2.2, "lifetime_ps": 25, "percent_of_heat": 1.3}], "heat_capacity_weighted_anharmonic_linewidth_percent_of_frequency": 2.0, "cubic_forces_at_classical_thermal_displacements_percent_of_harmonic": 22, "four_phonon_percent_of_heat_carrying_phonons_scattering": 11, "tunnelling_percent_of_conductivity": 4}, "ground_state": {"method": "r²SCAN+rVV10", "program": "dft", "energy_above_hull_meV_per_atom": 0, "magnetic_order": "antiferromagnetic"}, "notes_on_the_results": {"notes": ["The force constants were fitted to the forces in 58 randomly displaced supercells, with Born charges found by perturbation theory with PBEsol+U, on the crystal as relaxed in that, with a U of 3.32 eV on Co and 4 eV on uranium.", "The forces are those of the antiferromagnetic state that was calculated, at 0 K. Its spins then have less symmetry than the crystal, so the fit averages the force constants over their domains, and misses the harmonic forces by 2.3%. Heat that the spins carry is left out, and so is their scattering of phonons. That scattering would lower the lattice's part, above all where the spins are disordered. In our test at 300 K, MnF₂, MnO and MnTe, and NiO and Fe₂O₃ with a U, came out at 0.7 to 1.4 times their measured conductivities, but Cr₂O₃ at 3.4 times.", "The conductivity would be 13% higher without four-phonon scattering, and 2% lower in the relaxation-time approximation.", "Our own correction for the longest sound waves, which phono3py's mesh samples poorly, gives 9% of the conductivity.", "The grains' walls are taken to scatter every phonon. The conductivity in grains includes 0.09 W/(m K) of tunnelling, which was calculated again with the walls' scattering added to the modes' widths. The values by axis within one grain include tunnelling.", "Tunnelling isn't calculated again for the mean values without four-phonon scattering and with one isotope of each element, but is held at 0.09 W/(m K).", "By the fitted force constants, the lowest optical mode at Γ is 40 cm⁻¹, with 54% of its kinetic energy on U, 34% on Se (29% on Se2) and 12% on K; and the lowest mode of the waves that double the cell, at the zone-boundary point q = (1, 0, 0) ≡ (0, 1, 0), is 16 cm⁻¹, moving the atoms mostly along c, with 47% of its kinetic energy on U and 40% on Se (27% on Se2 and 13% on Se1). Under 40 cm⁻¹ the fit can be off by tens of cm⁻¹, and can hide a weak instability. A mode can be low because its atoms are heavy, so these shares needn't show which atom is held most loosely.", "The fitted force constants give no imaginary phonon.", "Its stability wasn't tested further by a spectrum from frozen waves.", "The remaining notes are on the crystal's structure and ground state.", "In its magnetic order, a distortion shifts atoms by up to 0.02 Å, which is averaged out in the structure that is given.", "The ground state's band edges weren't searched for again with spin–orbit coupling, so its gap with that may be too wide."]}, "run_times": {"this_property": ["Drawing of randomly displaced supercells: 2 s on 4 vCPUs (Intel Xeon).", "r²SCAN+rVV10 single point, 60 runs (spin-polarised): from 2.4 min (120 atoms, 2 k-points) to 32 min (120 atoms, 4 k-points) on 16 vCPUs, summing to 10 h.", "r²SCAN+rVV10 single point, 2 runs (120 atoms, 9 k-points, spin-polarised): 24 to 25 min each on 32 vCPUs (Intel Xeon).", "PBEsol+U single point, with its SCF unconverged (24 atoms, 20 k-points, spin-polarised): 7.8 min on 4 vCPUs (Intel Xeon).", "PBEsol+U single point, with its SCF unconverged (24 atoms, 60 k-points, spin-polarised): 7.2 min on 16 vCPUs (Intel Xeon).", "PBEsol+U single point (24 atoms, 20 k-points, spin-polarised): 2.6 min on 16 vCPUs (AMD EPYC).", "PBEsol+U single point, 3 runs (24 atoms, spin-polarised): from 49 s (8 k-points, light settings) to 2.5 min (20 k-points) on 4 vCPUs (Intel Xeon), summing to 4.4 min.", "PBEsol+U single point (24 atoms, 60 k-points, spin-polarised): 13 min on 32 vCPUs (Intel Xeon).", "PBEsol+U search for the lowest filling of the orbitals, 2 runs (24 atoms, 4 k-points, spin-polarised, light settings): 13 to 20 min each on 4 vCPUs (Intel Xeon).", "PBEsol+U relaxation (24 atoms, 20 k-points, spin-polarised, 6 steps): 5.8 min on 16 vCPUs (Intel Xeon).", "PBEsol+U single point with band energies, 3 runs (24 atoms, 60 k-points, spin-polarised): from 1.8 min (bands at 20 k-points) to 2.7 min (bands at 69 k-points) on 16 vCPUs (Intel Xeon), summing to 7.2 min.", "PBEsol+U DFPT permittivity and Born charges with their ground state (24 atoms, 40 k-points, 192-point k-mesh for the field's response in a reduced basis, spin-polarised): 26 min on 32 vCPUs (AMD EPYC).", "phono3py and FourPhonon, phonon Boltzmann transport with three-phonon scattering and randomly sampled four-phonon processes, after a fit of force constants to given forces (12 atoms, 750 three-phonon q-points): 3.6 min on 16 vCPUs (Intel Xeon).", "Together these used 221 vCPU-hours."]}}